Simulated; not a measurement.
{"formula": "Ba2DySbO6", "space_group": "Fm-3m", "property": "point defect", "of": {"defect": "Sb vacancy"}, "method": {"name": "HSE06 supercell at one k-point, with the atoms held where r²SCAN left them after a search in PBEsol, and corrected for its size", "program": "VASP 6.6.1, with our DFT code for the band gap and the permittivities, and pydefect 0.10.1 for the correction", "known_error": "This sort of defect wasn't checked systematically, but donors' levels deeper than 0.1 eV were 0.3 eV from measured ones on average, and anion vacancies' 0.5 eV; it binds localised holes less deeply than our study in r²SCAN, by up to 2 eV in the widest gaps."}, "notes": ["Each charge's spin was chosen at a k-point that splits degenerate levels, and in PBEsol unless another came close there, so a higher one may be the true one. Only the nearest neighbours are listed, so longer bonds may be left out.", "The remaining notes are on the crystal's structure and ground state.", "Dy is calculated as trivalent, with its 4f electrons held in the core, so their moment and levels are left out. Its PAW file is pslibrary's, regenerated with an added f projector that was set by agreement with VASP.", "The gap in r²SCAN is usually too narrow, but the 4f levels that are left out, above all Pr's and Tb's, can really lie inside a wide gap, and make the real one narrower still.", "The ground state's values with spin–orbit coupling are our DFT code's without it, plus the changes that VASP finds in r²SCAN, since our DFT code can't add it with our PAW files that hold 4f electrons in the core."], "caution": "Some of these results are doubtful; see the notes after them.", "values": {"host_band_gap_eV": 5.64, "stable_charges": null, "transition_levels": [{"charges": "+3/+2", "above_valence_band_eV": 1.17, "below_conduction_band_eV": 4.47}, {"charges": "+2/-1", "above_valence_band_eV": null, "below_conduction_band_eV": null}, {"charges": "-1/-5", "above_valence_band_eV": null, "below_conduction_band_eV": null}]}, "structure": {"cell": {"a": 8.434}, "sites": [["Ba", "8c", 0.25, 0.25, 0.25], ["Dy", "4a", 0, 0, 0], ["Sb", "4b", 0.5, 0.5, 0.5], ["O", "24e", 0.2639, 0, 0]], "relaxed_in": "r²SCAN", "starting_structure": "a measured one from the Crystallography Open Database"}, "ground_state": {"method": "r²SCAN", "program": "our DFT code", "energy_above_hull_meV_per_atom": 0, "magnetic_order_without_4f_moments": "none"}, "notes_on_the_results": {"notes": ["Charges from +3 to −5 were calculated, in a supercell of 60 atoms whose images lie 10.3 Å apart. There, at one mean-value k-point, away from Γ, VASP relaxed 67 defect structures with PBEsol, and then, with r²SCAN, the best at each charge that the defect held. A relaxation stops, often at its first step in the second functional, once it is predicted to gain under 4 meV more in the first or 8 meV in the second, and that gain is counted. One that runs out of steps may have up to 50 meV left. The size correction (after Kumagai and Oba) uses a static permittivity of 22.", "VASP then ran HSE06 on ten of the defect's structures and on the perfect cell, with the atoms held. Those are the states that were stable in r²SCAN or might become so, and the hybrid hasn't tested any other charge. The valence-band top is the perfect cell's highest level, moved by r²SCAN's step from its k-point to the true top, and the gap of 5.6 eV is HSE06's by our DFT code. These values leave out spin–orbit coupling, which hardly changes the ground state's gap. The 4f electrons of Dy are held in the core, so any band edge, level or trapping that they would bring is left out.", "The study in r²SCAN has these doubts. The closed shell at a charge of +1 came out unstable beside a stable open one, from whose structure it wasn't started. So a lower form or spin of it may have been missed, and its energy and levels aren't settled. By this method a hole also traps itself in the perfect crystal, by 0.37 eV, so no more than the rest of its depth binds it to the defect. The hybrid ran only on its structures, so a level beside a charge of +1 isn't settled here either.", "A hybrid can put a charge's structures and spins in another order than r²SCAN does, and tends to favour bonds between anions. So any other one that r²SCAN had relaxed was to be repeated too, if by r²SCAN's differences of energy it would come within 0.2 eV of being stable in HSE06, or within 0.8 eV where it has more such bonds than r²SCAN's choice. None came so near.", "As the Fermi level rises through the gap, the defect's charge seems to go from +3 to +2, then −1, then −5. (+3/+2) lies 1.17 eV above the valence-band top and 4.47 eV below the conduction-band bottom. (+2/−1) isn't settled, and came out 1.61 eV above the valence-band top and 4.02 eV below the conduction-band bottom. It takes more than one electron at once (negative U), and there the charge +1 lies 1.31 eV higher and 0 lies 0.31 eV higher.", "At a charge of −5, its 6 nearest O (at first 1.99 Å away) move about 0.25 Å outwards. At a charge of −1, one O atom nearby moves 1.7 Å, and then has 2 O at 1.47 Å. At a charge of +2, with one unpaired electron and 85% of the atoms' spin on two O, one O atom nearby moves 1.7 Å, and then has 2 O at 1.45 Å, while one other O atom moves 1.0 Å, and 5 atoms have between them formed 3 O–O bonds of 1.39 to 1.45 Å. At a charge of +3, with two unpaired electrons and 84% of the atoms' spin on three O, one O atom nearby moves 1.7 Å, and then has 2 O at 1.42 Å, while one other O atom moves 1.3 Å, and 5 atoms have between them formed 3 O–O bonds of 1.36 to 1.43 Å.", "At a charge of +2, HSE06 leaves a force of 2.4 eV/Å, net of any in the perfect cell, on an atom, so that state might gain up to some tenths of an eV by relaxing.", "At a charge of −3 or above, the vacancy's holes can bond the anions around it in many ways. So further starting structures brought those anions together, or moved one towards the empty site. The most promising new structures, if any, were also relaxed in r²SCAN, and count where it finds them clearly lower. A still lower one isn't ruled out. At a charge of −5 the correction for the cell's size is 4.6 eV. It takes the charge as a point, and hasn't been tested here at so high a charge, so what rests on that state is less sure than usual.", "HSE06 often makes so wide a gap too narrow, by a few tenths of an eV or, in the widest, by over 2 eV, so levels may lie further from one edge or both than is given, and one just inside the true gap may be missed.", "Separate calculations, on this crystal or similar ones, suggest that, at a charge of −2, −3, −4 or −5, the vacancy may have a lower structure than this search found, in which an atom of another element has left its own site for the empty one. So the values that this is estimated to change most aren't given, and others may be off by some tenths of an eV. The other values and notes are for the structures that were found, which may persist behind a barrier that wasn't calculated."]}, "run_times": {"this_property": ["Our DFT code, r²SCAN single point (10 atoms, 4×4×4 k-mesh): 7 s on 4 vCPUs (Intel Xeon Platinum 8488C).", "Our DFT code, HSE06 single point with band energies (10 atoms, 4×4×4 k-mesh, bands at 1 k-point): 17 s on 16 vCPUs (Intel Xeon).", "Our DFT code, r²SCAN single point with band energies (10 atoms, 5×5×5 k-mesh, bands at 4 k-points): 6 s on 4 vCPUs (Intel Xeon).", "Our DFT code, r²SCAN DFPT Γ-point phonons, permittivity and Born charges with their ground state (10 atoms, 4×4×4 k-mesh, 4×4×4 k-mesh for the field's response in a reduced basis, 8×8×8 k-mesh for the sum of the electric susceptibility): 5.1 min on 4 vCPUs (Intel Xeon 6975P-C).", "pydefect, finite-size charge corrections, 93 runs: 1 to 4 s each on 4 vCPUs, summing to 3.6 min.", "Its runs, timed or not, include those on the perfect crystal, and the semilocal search for the defect's structures."]}}